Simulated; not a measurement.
{"series": "on α-cristobalite SiO₂(101) with 4.9 single silanols per nm²: M(OEt)₄ binds at O–H and loses OEt as EtOH", "what_changes": "the central atom M", "about": "These values are gathered from the members' own records, and the series may have further members that aren't given here. A pair of members is compared in the methods that have both. The methods disagree on it if two put it in opposite orders, each by more than any stated margin, and it's otherwise too close to tell if one is within that margin. Signs are counted likewise. A percentage is null where the mean size is within the margin. Agreement between methods doesn't show that they're right.", "quantities": [{"quantity": "the adsorption energy, in eV", "methods_and_checks": ["Plane-wave PAW DFT on slabs in the DFT code, with no zero-point terms. A learned potential proposed the structures, r²SCAN+rVV10 converged them, and any other method is a single point on those. This sort of step missed our check against measurements. Against 4 measured apparent activation energies, of silanes with silica's OH and of water with Al–CH₃, with zero-point terms added, r²SCAN+rVV10 was off by 0.27 eV on average (31% of their mean size), and too low in 2. On the same structures the error was 0.26 eV (30%) in HSE06-D3(BJ), 0.28 eV (33%) in rev-vdW-DF2, 0.48 eV (56%) in RPBE. Of 5 differences over 0.3 eV between those cases, r²SCAN+rVV10 had the right sign in 3, and was off by 0.45 eV (55%) on average. One reference was measured in supercritical CO₂, and one is our slope through two measured rates. No barrier of a metal precursor, or on a nitride, was checked. As a rough test of energies, one molecule's ligand exchanges in r²SCAN+rVV10 released this share of a whole cycle's measured heat, which includes the film's condensation: 72% for Al₂O₃. RPBE has no dispersion term, so can put a state that dispersion binds, as it does a large adsorbed molecule, far too high. The methods' agreement is therefore also counted without it."], "members": [{"member": "Hf (monomer)", "r²SCAN+rVV10": -1.75, "HSE06-D3(BJ)": -1.61, "rev-vdW-DF2": -1.42, "RPBE": 0.57, "ωB97M-V": -1.67}, {"member": "Si", "r²SCAN+rVV10": -1.31, "HSE06-D3(BJ)": -1.36, "rev-vdW-DF2": -1.2, "RPBE": 0.02, "ωB97M-V": -1.33}], "agreement": {"margin": 0.03, "all methods but RPBE": {"on_each_member's_sign": {"agree": 2, "disagree": 0}, "on_each_pair's_order": {"agree": 1, "disagree": 0}}, "all methods": {"on_each_member's_sign": {"agree": 0, "disagree": 1, "too_close_to_tell": 1}, "on_each_pair's_order": {"agree": 0, "disagree": 1}}, "HSE06-D3(BJ) against r²SCAN+rVV10": {"on_each_member's_sign": {"agree": 2, "disagree": 0}, "on_each_pair's_order": {"agree": 1, "disagree": 0}, "mean_difference": 0.045, "mean_absolute_difference_as_percent_of_the_mean_size": 6.2, "mean_absolute_difference_in_changes_between_members_as_percent_of_their_mean_size": 43.2}, "rev-vdW-DF2 against r²SCAN+rVV10": {"on_each_member's_sign": {"agree": 2, "disagree": 0}, "on_each_pair's_order": {"agree": 1, "disagree": 0}, "mean_difference": 0.22, "mean_absolute_difference_as_percent_of_the_mean_size": 14.4, "mean_absolute_difference_in_changes_between_members_as_percent_of_their_mean_size": 50.0}, "ωB97M-V against r²SCAN+rVV10": {"on_each_member's_sign": {"agree": 2, "disagree": 0}, "on_each_pair's_order": {"agree": 1, "disagree": 0}, "mean_difference": 0.03, "mean_absolute_difference_as_percent_of_the_mean_size": 3.3, "mean_absolute_difference_in_changes_between_members_as_percent_of_their_mean_size": 22.7}, "RPBE against r²SCAN+rVV10": {"on_each_member's_sign": {"agree": 0, "disagree": 1, "too_close_to_tell": 1}, "on_each_pair's_order": {"agree": 0, "disagree": 1}, "mean_difference": 1.82, "mean_absolute_difference_as_percent_of_the_mean_size": 119.3, "mean_absolute_difference_in_changes_between_members_as_percent_of_their_mean_size": 225.0}}}, {"quantity": "the reaction energy, in eV", "methods_and_checks": ["Plane-wave PAW DFT on slabs in the DFT code, with no zero-point terms. A learned potential proposed the structures, r²SCAN+rVV10 converged them, and any other method is a single point on those. This sort of step missed our check against measurements. Against 4 measured apparent activation energies, of silanes with silica's OH and of water with Al–CH₃, with zero-point terms added, r²SCAN+rVV10 was off by 0.27 eV on average (31% of their mean size), and too low in 2. On the same structures the error was 0.26 eV (30%) in HSE06-D3(BJ), 0.28 eV (33%) in rev-vdW-DF2, 0.48 eV (56%) in RPBE. Of 5 differences over 0.3 eV between those cases, r²SCAN+rVV10 had the right sign in 3, and was off by 0.45 eV (55%) on average. One reference was measured in supercritical CO₂, and one is our slope through two measured rates. No barrier of a metal precursor, or on a nitride, was checked. As a rough test of energies, one molecule's ligand exchanges in r²SCAN+rVV10 released this share of a whole cycle's measured heat, which includes the film's condensation: 72% for Al₂O₃. RPBE has no dispersion term, so can put a state that dispersion binds, as it does a large adsorbed molecule, far too high. The methods' agreement is therefore also counted without it."], "members": [{"member": "Hf (monomer)", "note": "In RPBE another of its products lies lower.", "r²SCAN+rVV10": -1.34, "HSE06-D3(BJ)": -1.36, "rev-vdW-DF2": -1.14, "RPBE": -0.04, "ωB97M-V": -1.36}, {"member": "Si", "note": "In RPBE another of its products lies lower.", "r²SCAN+rVV10": -1.06, "HSE06-D3(BJ)": -1.17, "rev-vdW-DF2": -0.97, "RPBE": -0.12, "ωB97M-V": -1.08}], "agreement": {"margin": 0.03, "all methods but RPBE": {"on_each_member's_sign": {"agree": 2, "disagree": 0}, "on_each_pair's_order": {"agree": 1, "disagree": 0}}, "all methods": {"on_each_member's_sign": {"agree": 2, "disagree": 0}, "on_each_pair's_order": {"agree": 0, "disagree": 1}}, "HSE06-D3(BJ) against r²SCAN+rVV10": {"on_each_member's_sign": {"agree": 2, "disagree": 0}, "on_each_pair's_order": {"agree": 1, "disagree": 0}, "mean_difference": -0.065, "mean_absolute_difference_as_percent_of_the_mean_size": 5.4, "mean_absolute_difference_in_changes_between_members_as_percent_of_their_mean_size": 32.1}, "rev-vdW-DF2 against r²SCAN+rVV10": {"on_each_member's_sign": {"agree": 2, "disagree": 0}, "on_each_pair's_order": {"agree": 1, "disagree": 0}, "mean_difference": 0.145, "mean_absolute_difference_as_percent_of_the_mean_size": 12.1, "mean_absolute_difference_in_changes_between_members_as_percent_of_their_mean_size": 39.3}, "ωB97M-V against r²SCAN+rVV10": {"on_each_member's_sign": {"agree": 2, "disagree": 0}, "on_each_pair's_order": {"agree": 1, "disagree": 0}, "mean_difference": -0.02, "mean_absolute_difference_as_percent_of_the_mean_size": 1.7, "mean_absolute_difference_in_changes_between_members_as_percent_of_their_mean_size": 0.0}, "RPBE against r²SCAN+rVV10": {"on_each_member's_sign": {"agree": 2, "disagree": 0}, "on_each_pair's_order": {"agree": 0, "disagree": 1}, "mean_difference": 1.12, "mean_absolute_difference_as_percent_of_the_mean_size": 93.3, "mean_absolute_difference_in_changes_between_members_as_percent_of_their_mean_size": 128.6}}}]}